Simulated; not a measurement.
{"formula": "GdPd", "space_group": "Cmcm", "property": "the formation energy and the cohesive energy", "method": {"name": "the RPA on formation and cohesion, starting from the crystal as relaxed in r²SCAN", "program": "VASP 6.6.1", "as_run": ["VASP calculated the energy by the RPA, with exact exchange, on r²SCAN's orbitals, for the structure that r²SCAN relaxed, and moved no atom."], "by_quantity": ["formation energy: RPA"], "in_general": "Exact exchange plus correlation in the random-phase approximation (RPA), on r²SCAN's orbitals, for the relaxed crystal, its elements and most free atoms, without vibrations. It takes metals and magnets. In our tests it missed 41 measured formation enthalpies by 0.05 eV per atom on average, and r²SCAN by 0.07. Twelve light insulators' cohesive energies were 0.1 to 0.4 eV per atom below the measurements in Goldzak et al. (2022). VASP gives the exchange and correlation energies. In a second check, our DFT code repeats them for the crystal and most elements, but no free atom. Our own scripts combine and extrapolate runs with several cutoffs, k-meshes, boxes and frozen cores.", "caveats": ["In our two tests on magnetic alloys the RPA was no surer than r²SCAN: both came within 0.02 eV per atom of CoPt's measured formation enthalpy, and bound FePt about 0.1 too strongly.", "The error is judged from the changes with the k-mesh and from tests against a second program. It leaves out the RPA's own error.", "The RPA's orbitals, r²SCAN's and not PBEsol's, were chosen here partly because they matched measured energies and volumes slightly better, in tests that may have included this crystal."]}, "notes": ["VASP calculated the energy by the RPA, with exact exchange, on r²SCAN's orbitals, for the structure that r²SCAN relaxed, and moved no atom.", "In our two tests on magnetic alloys the RPA was no surer than r²SCAN: both came within 0.02 eV per atom of CoPt's measured formation enthalpy, and bound FePt about 0.1 too strongly.", "The error is judged from the changes with the k-mesh and from tests against a second program. It leaves out the RPA's own error. The calculations went as far as 100 k-points for GdPd."], "caution": "Some of these results are doubtful; see the notes after them.", "values": {"formation_energy_by_the_RPA_in_eV_per_atom": -0.88, "cohesive_energy_by_the_RPA_in_eV_per_atom": null}, "structure": {"cell": {"a": 3.781, "b": 10.667, "c": 4.533}, "sites": [["Gd", "4c", 0, 0.1375, 0.25], ["Pd", "4c", 0, 0.4145, 0.25]], "relaxed_in": "r²SCAN", "starting_structure": "a measured one from the Crystallography Open Database"}, "notes_on_the_results": {"notes": ["Formation energy by the RPA: −0.88 ± 0.07 eV per atom, from ferromagnetic hcp Gd (space group P6_3/mmc) and fcc Pd (space group Fm-3m), whose energies were found beforehand. VASP has no atomic dataset made for the empty states of Eu, Gd or Yb, and the error has a rough allowance for that. In our tests on four of their compounds, none with trivalent Eu or Yb, two programs' RPA formation energies differed by up to 0.05 eV per atom. Solid Gd and Pd are as r²SCAN+rVV10 relaxed them.", "r²SCAN itself gives a formation energy of −0.850 eV per atom.", "There is no cohesive energy by the RPA, since this set-up has no energy for a free atom of Gd. r²SCAN itself gives a cohesive energy of 4.91 eV per atom.", "GdPd was run with spin, in the magnetic order that it was relaxed in, and r²SCAN's orbitals give it up to 6.6 μB on an atom."], "on_the_method": {"caveats": ["VASP has no atomic dataset made for the empty states of Eu, Gd or Yb, and the error has a rough allowance for that. In our tests on four of their compounds, none with trivalent Eu or Yb, two programs' RPA formation energies differed by up to 0.05 eV per atom."], "uncertainty_of_the_calculation": {"formation energy": "0.07 eV per atom"}}}, "run_times": {"this_calculation": ["Choice of k-meshes: 1 s on 4 vCPUs (AMD EPYC).", "VASP, r²SCAN ground state, 2 runs (4 atoms, spin-polarised): 43 s (18 k-points) and 86 min (18×18×18 k-mesh) on 16 vCPUs (Intel Xeon).", "VASP, RPA@r²SCAN total energy with its ground state (4 atoms, 18 k-points, 540 eV cutoff, all bands, 360 eV response cutoff, spin-polarised): 1.8 h on 32 vCPUs (AMD EPYC).", "VASP, RPA@r²SCAN total energy at reduced cutoffs with its ground state (4 atoms, 18 k-points, 400 eV cutoff, bands to 173 eV, 118 eV response cutoff, spin-polarised): 3.9 min on 16 vCPUs (Intel Xeon).", "VASP, RPA@r²SCAN total energy at reduced cutoffs with its ground state, 2 runs (4 atoms, 400 eV cutoff, bands to 173 eV, 118 eV response cutoff, spin-polarised): 9.2 min (48 k-points) and 44 min (100 k-points) on 32 vCPUs.", "Together these used 111 vCPU-hours."]}}